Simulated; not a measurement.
{"formula": "NaGdP4O12", "space_group": "P2_1/c", "property": "effective masses", "method": {"name": "r²SCAN without spin–orbit coupling or phonons, as the bare bands' conductivity masses, averaged over each edge's carriers at 300 K", "program": "The DFT code and BoltzTraP2 26.3.1"}, "notes": ["A carrier's mass is the harmonic mean over directions.", "The distance to the next band is the least at one k-point, among the states within 0.1 eV of the edge.", "A density-of-states mass is that of one band with both spins which would hold as many carriers.", "Spin–orbit coupling on its heavy atoms can change the masses markedly.", "The moments are held in their order, which a real crystal may have lost at 300 K. Another order, even of nearly the same energy, can halve or double a heavy mass.", "Values are capped at 50 mₑ. A heavier mass is only rough, and the interpolation's noise can make it far too light.", "Coordinates of k are in the reciprocal axes of the conventional cell.", "The remaining notes are on the crystal's structure and ground state.", "The gap in r²SCAN is typically 20 to 30% too narrow, by our tests.", "r²SCAN can choose the wrong magnetic order, or give one to a crystal that really has none."], "caution": "Some of these results are doubtful; see the notes after them.", "values": {"electron_mass_mₑ": "over 50", "electron_masses_by_direction_mₑ": {"at 19° from the normal to the bc plane": "over 50", "across that direction": "over 50"}, "electron_density_of_states_mass_mₑ": 47, "effective_density_of_conduction_states_at_300_K_per_cm3": 8e+21, "conduction_bottom_at": "zone-boundary point k = (0.5, 0, 0)", "distance_to_the_next_conduction_band_of_its_spin_eV": 0.0, "distance_to_the_conduction_bottom_of_the_other_spin_eV": 1.26, "hole_mass_mₑ": 8.8, "hole_masses_by_direction_mₑ": {"normal to the ab plane": 4.2, "along b": 11, "along a": "over 50"}, "hole_density_of_states_mass_mₑ": 10, "effective_density_of_valence_states_at_300_K_per_cm3": 8e+20, "valence_top_at": "near k = (0.28, 0, −0.31)", "distance_to_the_next_valence_band_of_its_spin_eV": 0.0, "distance_to_the_valence_top_of_the_other_spin_eV": 0.0}, "structure": {"cell": {"a": 7.184, "b": 13.064, "c": 12.1, "beta": 125.83}, "sites": [["Na", "4e", 0.0631, 0.222, 0.0634], ["Gd", "4e", 0.4628, 0.2183, 0.9764], ["P", "4e", 0.0057, 0.602, 0.257], ["P", "4e", 0.1142, 0.615, 0.7361], ["P", "4e", 0.3428, 0.6287, 0.196], ["P", "4e", 0.4293, 0.0905, 0.6993], ["O", "4e", 0.0746, 0.513, 0.7903], ["O", "4e", 0.095, 0.626, 0.1665], ["O", "4e", 0.0954, 0.1475, 0.8979], ["O", "4e", 0.1916, 0.6089, 0.4063], ["O", "4e", 0.203, 0.1663, 0.295], ["O", "4e", 0.2185, 0.6892, 0.8505], ["O", "4e", 0.2969, 0.5805, 0.7083], ["O", "4e", 0.3261, 0.7116, 0.106], ["O", "4e", 0.3437, 0.1623, 0.5831], ["O", "4e", 0.3506, 0.5219, 0.1343], ["O", "4e", 0.3609, 0.1103, 0.7922], ["O", "4e", 0.4757, 0.1328, 0.1547]], "relaxed_in": "r²SCAN", "starting_structure": "a calculated one from the Materials Project"}, "ground_state": {"method": "r²SCAN", "program": "dft", "energy_above_hull_meV_per_atom": 0, "magnetic_order": "ferromagnetic", "kind_of_order_is_decided_in_this_method": false}, "notes_on_the_results": {"notes": ["The conduction band comes within 0.02 eV of its bottom at a point near k = (0.28, 0, −0.31) too.", "Electrons, whose edge lies at the zone-boundary point k = (0.5, 0, 0): 1300 mₑ at 19° from the normal to the bc plane and 2800 across that direction, with a harmonic mean of 2100. Their band comes within 0.02 eV of that edge at a point near k = (0.28, 0, −0.31), where the gap counts as direct. Their density-of-states mass, that of one band with both spins which would hold as many carriers as all their valleys do, is 46.6 mₑ. Two bands of one spin meet at the edge, to within 5 meV. The other spin's edge lies about 1.26 eV higher.", "Holes, whose edge lies at a point near k = (0.28, 0, −0.31): 4.22 mₑ normal to the ab plane, 11.4 along b and 58 along a, with a harmonic mean of 8.77. Their density-of-states mass, that of one band with both spins which would hold as many carriers as all their valleys do, is 10.1 mₑ. At the edge's own wavevector, the next band of its spin lies 0.03 eV lower. Among the states within 0.1 eV of the edge, that vertical distance falls to zero. The other spin's edge lies at about the same level.", "HSE06 puts the conduction bottom at Γ, so the electrons' masses may differ from these.", "HSE06 puts the valence top at Γ, so the holes' masses may differ from these.", "The conduction bottom is probably gadolinium's empty 4f level, as it chiefly was in 161 of the 162 similar crystals with such heavy electrons whose edges we analysed. The electrons' masses then depend strongly on where that level falls, and in one repeat a second code's was nearly three times as heavy.", "A check of the slopes at some points suggests that the interpolation makes the electrons about 10% too heavy.", "The remaining notes are on the crystal's structure and ground state.", "The magnetic order is undecided, since the lowest states are too close to rank with confidence."], "on_the_method": {"known_error": "We have no test on magnets or on bands as narrow as its electrons' and holes', whose masses depend strongly on the functional, and whose real carriers often hop as small polarons."}}, "run_times": {"this_property": ["r²SCAN single point with band energies, 11 runs (72 atoms, 54 k-points, spin-polarised): from 74 s (bands at 2 k-points) to 12 min (bands at 108 k-points) on 16 vCPUs, summing to 58 min.", "BoltzTraP2, band interpolation and Boltzmann transport (72 atoms, 59 bands, 280 irreducible k-points): 10 s on 4 vCPUs (AMD EPYC).", "Together these used 16 vCPU-hours."]}}